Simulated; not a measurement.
{"formula": "In2SnTeO8", "space_group": "Cmmm", "property": "effective masses", "method": {"name": "r²SCAN without spin–orbit coupling or phonons, as the bare bands' conductivity masses, averaged over each edge's carriers at 300 K", "program": "The DFT code and BoltzTraP2 26.3.1"}, "notes": ["A carrier's mass is the harmonic mean over directions.", "The distance to the next band is the least at one k-point, among the states within 0.1 eV of the edge.", "The remaining notes are on the crystal's structure and ground state.", "The gap of an oxide of Zn, Cd, In or tetravalent Sn in r²SCAN is often half the real one."], "caution": "Some of these results are doubtful; see the notes after them.", "values": {"electron_mass_mₑ": 0.23, "electron_masses_by_direction_mₑ": {"along c": 0.21, "along a": 0.22, "along b": 0.28}, "electron_density_of_states_mass_mₑ": 0.23, "effective_density_of_conduction_states_at_300_K_per_cm3": 2.8e+18, "conduction_bottom_at": "Γ", "distance_to_the_next_conduction_band_eV": 4.03, "hole_mass_mₑ": 1.8, "hole_masses_by_direction_mₑ": {"along a": 1.3, "along c": 2.1, "along b": 2.4}, "hole_density_of_states_mass_mₑ": 1.7, "effective_density_of_valence_states_at_300_K_per_cm3": 5.7e+19, "valence_top_at": "Γ", "distance_to_the_next_valence_band_eV": 0.39}, "structure": {"cell": {"a": 6.654, "b": 6.955, "c": 6.425}, "sites": [["In", "4k", 0, 0, 0.2501], ["Sn", "2b", 0.5, 0, 0], ["Te", "2c", 0.5, 0, 0.5], ["O", "4g", 0.2028, 0, 0], ["O", "4h", 0.2121, 0, 0.5], ["O", "8n", 0, 0.3172, 0.2696]], "relaxed_in": "r²SCAN", "starting_structure": "a calculated one from the Alexandria database"}, "ground_state": {"method": "r²SCAN", "program": "dft", "energy_above_hull_meV_per_atom": 49, "magnetic_order": "none"}, "notes_on_the_results": {"notes": ["The gap of these bands, 1.36 eV, is well under HSE06's with spin–orbit coupling, 2.45, so a light band's mass is probably too light."], "on_the_method": {"known_error": "These bands' gap is far from HSE06's, which our tests don't cover, and a light band's mass can then be off by a factor of two or more."}}, "run_times": {"this_property": ["r²SCAN single point with band energies, 3 runs (12 atoms, 72 k-points): from 10 s (bands at 80 k-points) to 13 s (bands at 98 k-points) on 4 vCPUs (AMD EPYC), summing to 35 s.", "r²SCAN single point with band energies, 3 runs (12 atoms, 72 k-points): from 9 s (bands at 320 k-points) to 14 s (bands at 146 k-points) on 16 vCPUs (AMD EPYC), summing to 36 s.", "BoltzTraP2, band interpolation and Boltzmann transport (12 atoms, 4 bands, 372 irreducible k-points): 21 s on 4 vCPUs (AMD EPYC).", "Together these used 13 vCPU-minutes."]}}